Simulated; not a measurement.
{"formula": "Ba3AgSn", "space_group": "P2_1/m", "property": "Mössbauer parameters", "of": {"nucleus": "119Sn"}, "method": {"name": "r²SCAN", "program": "dft", "known_error": "In our tests its isomer shifts missed 27 measured ones by 0.12 mm/s on average, and its splittings were typically a quarter off, and too large for tin(II)."}, "notes": ["The parameters are for atoms at rest. Velocities are for the γ ray of 23.87 keV. The splitting has the sign of eQVzz, for the excited level's tabulated quadrupole moment Q of −132 mb (Stone, IAEA, INDC(NDS)-0833, 2021).", "The hyperfine field rests on the calculated magnetic order, leaves out its orbital and dipolar parts, and isn't given as a value. At Sb in Pd₂MnSb it was 15% too large (Phys. Rev. C 13, OSTI 7362589).", "The isomer shift is against CaSnO₃ or SnO₂, from the density at the nucleus by a straight line that is fitted to the measured shifts of 27 sites. How well it ranks similar crystals hasn't been tested.", "Spin–orbit coupling is left out, which can move the gradients at and beside Sn. In our tests it moved some heavy elements' by next to nothing, and Bi's in Bi₂Se₃ by over half.", "The gradients are those of the magnetic state, whose order, uneven filling of the orbitals or slight distortion can give a site a gradient or an asymmetry that the structure's symmetry forbids.", "The remaining notes are on the crystal's structure and ground state.", "r²SCAN can give a metal moments that are too large, or that the real one lacks, and can choose the wrong order."], "structure": {"cell": {"a": 8.735, "b": 5.36, "c": 9.56, "beta": 114.19}, "sites": [["Ba", "2e", 0.0537, 0.25, 0.2111], ["Ba", "2e", 0.3241, 0.25, 0.9278], ["Ba", "2e", 0.6282, 0.25, 0.4089], ["Ag", "2e", 0.0471, 0.25, 0.5589], ["Sn", "2e", 0.6805, 0.25, 0.8149]], "relaxed_in": "r²SCAN", "starting_structure": "a calculated one from the Alexandria database"}, "values": {"sites": {"Sn": {"isomer_shift_mm_per_s": 1.93, "quadrupole_splitting_mm_per_s": 0.5, "Vzz_1e21_V_per_m2": -5.86, "asymmetry": 0.47, "Vzz_axis": "along b", "contact_hyperfine_field_T": null}}}, "ground_state": {"method": "r²SCAN", "program": "dft", "energy_above_hull_meV_per_atom": 55, "magnetic_order": "antiferromagnetic"}, "notes_on_the_results": {"notes": ["At Sn the calculation gives a contact hyperfine field of −1.7 to +1.7 T, counted as positive along the crystal's net spin moment.", "By Löwdin's projections, Sn's valence shell holds 1.41 s and 3.22 p electrons, of which the p orbital along the axis of Vzz holds 1.10 electrons, and the two across it 1.06 each on average. These counts move charge from anions to cations, so they compare only between sites with like neighbours, and to about 0.03 electron. In our tests an imbalance of under 0.2 electron followed the gradient poorly. In a few test crystals an s electron was worth about +3.6 mm/s of shift, and a p electron −0.4."]}, "run_times": {"this_property": ["r²SCAN single point with electric field gradients, 2 runs (20 atoms, spin-polarised): 3.0 min (120 k-points) and 4.5 min (240 k-points) on 16 vCPUs (AMD EPYC).", "r²SCAN single point (20 atoms, 112 k-points, spin-polarised): 3.8 min on 16 vCPUs (AMD EPYC).", "Together these used 3.0 vCPU-hours."]}}